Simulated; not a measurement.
{"material": "Al₀.₇₅Ga₀.₂₅N/In₀.₁₈₇₅Al₀.₈₁₂₅N on GaN(0001)", "family": "junctions of wurtzite nitrides and oxides", "design": {"substrate": "GaN", "face": "0001", "first": "Al0.75Ga0.25N", "second": "In0.1875Al0.8125N"}, "junction": "Al₀.₇₅Ga₀.₂₅N/In₀.₁₈₇₅Al₀.₈₁₂₅N on GaN(0001)", "substrate": "GaN", "face": "0001", "method": "VASP 6.6.1, with our DFT code for larger cells. Each layer is strained to the substrate's lattice and relaxed in r²SCAN+rVV10. Its band edges are HSE06's, plus the shift that spin–orbit coupling gives the valence edge in r²SCAN. A superlattice of the two, relaxed in r²SCAN, lines them up. An alloy's conduction edge is the centre of its lowest unfolded valley. For the second layer, our DFT code then relaxed the small cell and several random ones of 256 atoms in r²SCAN+rVV10, under the same strain, and calculated their levels in HSE06. The random cells' mean edges take the place of the small cell's. They are lined up with that cell by the mean potential at their atoms. The two programs' energies are matched at the small cell's highest filled and lowest empty levels, and our DFT code's unfolded weights are scaled to match VASP's in the small cell. The superlattice, the spin–orbit shift and the structures that are shown are the small cell's.", "check_against_measurements": {"summary": "Against ten measured wurtzite junctions, all with GaN or ZnO as one side, changes in the barrier for holes were worse than predicting none. That comes from ScAlN on GaN, which missed a second-hand value (Jin et al., 2020, as quoted by Lonergan et al., 2026) by 0.79 eV. Our DFT code gives the same barrier within 0.01, and the cause is unchecked. Scandium was left out of these rules after that was seen. The other nine missed by 0.07 on average, where their measured barriers average only 0.11 and none is over 0.25, so they miss the bar too. Of four barriers for electrons, two came out at about half the measured value, and one at over twice it. Larger barriers are unchecked, and the gaps weren't scored.", "properties": {"barrier for electrons": {"bar": "missed, with only four measured junctions against the six needed, which were 0.18 eV off on barriers that average 0.33", "least_change_taken_as_resolved": "0.35 eV"}, "barrier for holes": {"bar": "missed, with an error in a change of 0.25 eV, or 0.09 without one junction with scandium, where predicting no change has 0.17 and the bar is half of that", "least_change_taken_as_resolved": "0.35 eV"}}, "failed": {"barrier for holes, counting one junction with scandium, which was then left out of the family": "an error in a change of 0.25 eV, against a bar of 0.09 and 0.17 for predicting no change"}}, "limits": "The atoms are at rest and the interfaces abrupt. Each layer is taken as coherent and uniform, whether or not it could be grown so. This method's gaps are mostly too small, by up to about 0.3 eV in cubic III–V compounds, 0.5 in cubic II–VI ones and 0.9 in ZnO, so it can close a narrow gap that is really open. On this polar face the layers' polarisation gives them fields. The barriers are the steps at the interfaces, without those. In the second layer, the small cell lines indium up in a chain, which tends to lift and split its top valence levels. That is why the edges are from larger cells. The splitting and the structures that are shown, the superlattice's too, have the chain, and aren't the random alloy's. The random cells' standard errors are only from the scatter between them, and their edges aren't known to have converged with their size. In the second layer, the highest level of some random cells is a tail state with little of Γ's weight, and their band itself lies lower. The alloy of the first layer has only its small cell. An alloy's small cell can split its top valence bands without any strain, which lifts its valence edge. The small cell also mixes the valleys, so the conduction edge can lie 0.3 eV or more above the cell's lowest level, and is then uncertain by about 0.1. The line-up is the mean over two cuts of the alloy's cell, of which the first is shown. The check against measurements was made without the larger cells, so it doesn't test that step.", "definition": "A barrier is the step in energy that a carrier meets in passing from the first layer into the second, as the mean of the superlattice's two interfaces. For electrons it is the second layer's conduction edge less the first's, and for holes the first layer's valence edge less the second's.", "barriers_eV": {"HSE06": {"electrons": -0.627, "holes": -0.013}, "HSE06 with spin–orbit coupling": {"electrons": -0.627, "holes": -0.01}}, "alignment_as_calculated": "of type I, with both carriers in the second layer, though its smaller barrier is near enough to zero for the method's error to change the type", "fields_along_0001_in_the_superlattices_layers_MV_per_cm": [2.3, -1.9], "first_layer": {"material": "Al0.75Ga0.25N", "cell": "one special quasirandom structure of 32 atoms", "unstrained_a_by_Vegards_law_A": 3.122, "mean_strain_in_plane_percent": 1.92, "strain_along_growth_axis_percent": -0.91, "mean_tensile_stress_in_plane_GPa": 8.8, "mean_bond_lengths_A": {"Al–N": 1.91, "Ga–N": 1.961}, "band_gap_eV": {"HSE06": 4.545, "HSE06 with spin–orbit coupling": 4.544}, "HSE06_valleys_above_conduction_edge_eV": {"Γ": [0.0], "U": [1.35, 1.35, 1.35], "K": [1.8], "M": [1.9, 1.92, 1.9]}, "r2SCAN_splitting_of_top_two_valence_bands_by_strain_and_the_cells_low_symmetry_eV": 0.31, "structure_before_relaxing": {"cell_A": [[6.364, 0.0, 0.0], [-3.182, 5.511, 0.0], [0.0, 0.0, 9.932]], "symbols": ["Al", "N", "Al", "N", "Al", "N", "Ga", "N", "Al", "N", "Ga", "N", "Al", "N", "Al", "N", "Al", "N", "Al", "N", "Al", "N", "Ga", "N", "Al", "N", "Al", "N", "Ga", "N", "Al", "N"], "positions_A": [[0.0, 1.837, 1.241], [0.0, 1.837, 3.104], [1.591, 0.919, 3.724], [1.591, 0.919, 0.621], [0.0, 1.837, 6.207], [0.0, 1.837, 8.07], [1.591, 0.919, 8.69], [1.591, 0.919, 5.587], [-1.591, 4.593, 1.241], [-1.591, 4.593, 3.104], [0.0, 3.674, 3.724], [0.0, 3.674, 0.621], [-1.591, 4.593, 6.207], [-1.591, 4.593, 8.07], [0.0, 3.674, 8.69], [0.0, 3.674, 5.587], [3.182, 1.837, 1.241], [3.182, 1.837, 3.104], [4.773, 0.919, 3.724], [4.773, 0.919, 0.621], [3.182, 1.837, 6.207], [3.182, 1.837, 8.07], [4.773, 0.919, 8.69], [4.773, 0.919, 5.587], [1.591, 4.593, 1.241], [1.591, 4.593, 3.104], [3.182, 3.674, 3.724], [3.182, 3.674, 0.621], [1.591, 4.593, 6.207], [1.591, 4.593, 8.07], [3.182, 3.674, 8.69], [3.182, 3.674, 5.587]]}, "structure_after_relaxing": {"cell_A": [[6.364, 0.0, 0.0], [-3.182, 5.511, 0.0], [0.0, 0.0, 9.955]], "symbols": ["Al", "N", "Al", "N", "Al", "N", "Ga", "N", "Al", "N", "Ga", "N", "Al", "N", "Al", "N", "Al", "N", "Al", "N", "Al", "N", "Ga", "N", "Al", "N", "Al", "N", "Ga", "N", "Al", "N"], "positions_A": [[0.001, 1.839, 1.231], [0.003, 1.797, 3.124], [1.591, 0.916, 3.706], [1.594, 0.921, 0.696], [0.0, 1.833, 6.184], [-0.001, 1.875, 8.082], [1.593, 0.921, 8.687], [1.591, 0.914, 5.62], [-1.593, 4.59, 1.22], [-1.627, 4.614, 3.115], [-0.002, 3.675, 3.7], [-0.003, 3.672, 0.652], [-1.596, 4.593, 6.197], [-1.594, 4.553, 8.104], [-0.006, 3.672, 8.695], [-0.035, 3.657, 5.651], [3.18, 1.842, 1.242], [3.179, 1.838, 3.145], [4.773, 0.919, 3.694], [4.77, 0.923, 0.706], [3.183, 1.839, 6.17], [3.182, 1.88, 8.071], [4.77, 0.928, 8.699], [4.774, 0.955, 5.598], [1.593, 4.588, 1.216], [1.626, 4.609, 3.118], [3.184, 3.674, 3.698], [3.185, 3.668, 0.65], [1.598, 4.593, 6.197], [1.593, 4.555, 8.16], [3.187, 3.671, 8.699], [3.219, 3.657, 5.595]]}}, "second_layer": {"material": "In0.1875Al0.8125N", "cell": "one special quasirandom structure of 32 atoms, and 12 random cells of 256 for its edges", "unstrained_a_by_Vegards_law_A": 3.184, "mean_strain_in_plane_percent": -0.06, "strain_along_growth_axis_percent": 0.4, "mean_tensile_stress_in_plane_GPa": 0.3, "mean_bond_lengths_A": {"Al–N": 1.908, "In–N": 2.101}, "band_gap_eV": {"HSE06": 3.904, "HSE06 with spin–orbit coupling": 3.908}, "standard_errors_of_the_random_cells_mean_eV": {"valence_edge": 0.02, "conduction_edge": 0.005, "gap": 0.024}, "small_cells_HSE06_valleys_above_its_own_conduction_edge_eV": {"Γ": [0.0], "U": [1.66, 1.71, 1.66], "K": [2.11], "M": [2.46, 2.54, 2.46]}, "small_cells_r2SCAN_splitting_of_top_two_valence_bands_by_strain_and_its_low_symmetry_eV": 0.318, "small_cells_own_highest_level_above_the_valence_edge_eV": 0.244, "structure_before_relaxing": {"cell_A": [[6.364, 0.0, 0.0], [-3.182, 5.511, 0.0], [0.0, 0.0, 10.224]], "symbols": ["In", "N", "Al", "N", "Al", "N", "Al", "N", "Al", "N", "Al", "N", "Al", "N", "Al", "N", "In", "N", "Al", "N", "Al", "N", "Al", "N", "Al", "N", "In", "N", "Al", "N", "Al", "N"], "positions_A": [[0.0, 1.837, 1.278], [0.0, 1.837, 3.195], [1.591, 0.919, 3.834], [1.591, 0.919, 0.639], [0.0, 1.837, 6.39], [0.0, 1.837, 8.307], [1.591, 0.919, 8.946], [1.591, 0.919, 5.751], [-1.591, 4.593, 1.278], [-1.591, 4.593, 3.195], [0.0, 3.674, 3.834], [0.0, 3.674, 0.639], [-1.591, 4.593, 6.39], [-1.591, 4.593, 8.307], [0.0, 3.674, 8.946], [0.0, 3.674, 5.751], [3.182, 1.837, 1.278], [3.182, 1.837, 3.195], [4.773, 0.919, 3.834], [4.773, 0.919, 0.639], [3.182, 1.837, 6.39], [3.182, 1.837, 8.307], [4.773, 0.919, 8.946], [4.773, 0.919, 5.751], [1.591, 4.593, 1.278], [1.591, 4.593, 3.195], [3.182, 3.674, 3.834], [3.182, 3.674, 0.639], [1.591, 4.593, 6.39], [1.591, 4.593, 8.307], [3.182, 3.674, 8.946], [3.182, 3.674, 5.751]]}, "structure_after_relaxing": {"cell_A": [[6.364, 0.0, 0.0], [-3.182, 5.511, 0.0], [0.0, 0.0, 10.261]], "symbols": ["In", "N", "Al", "N", "Al", "N", "Al", "N", "Al", "N", "Al", "N", "Al", "N", "Al", "N", "In", "N", "Al", "N", "Al", "N", "Al", "N", "Al", "N", "In", "N", "Al", "N", "Al", "N"], "positions_A": [[-0.0, 1.834, 1.306], [-0.0, 1.836, 3.461], [1.603, 0.891, 3.937], [1.574, 0.777, 0.466], [-0.0, 1.843, 6.389], [-0.0, 1.852, 8.305], [1.583, 0.904, 8.876], [1.594, 0.895, 5.847], [-1.572, 4.61, 1.198], [-1.461, 4.681, 3.131], [0.0, 3.717, 3.866], [0.0, 3.8, 0.558], [-1.576, 4.587, 6.458], [-1.58, 4.581, 8.331], [0.0, 3.685, 8.922], [-0.0, 3.694, 5.791], [3.182, 1.816, 1.251], [3.182, 1.692, 3.383], [4.761, 0.891, 3.937], [4.79, 0.777, 0.466], [3.182, 1.82, 6.452], [3.182, 1.837, 8.354], [4.781, 0.904, 8.876], [4.77, 0.895, 5.847], [1.572, 4.61, 1.198], [1.461, 4.681, 3.131], [3.182, 3.719, 3.877], [3.182, 3.816, 0.589], [1.576, 4.587, 6.458], [1.58, 4.581, 8.331], [3.182, 3.694, 8.915], [3.182, 3.674, 6.004]]}}, "superlattice_before_relaxing": {"cell_A": [[6.364, 0.0, 0.0], [-3.182, 5.511, 0.0], [0.0, 0.0, 30.323]], "symbols": ["Al", "N", "Al", "N", "Al", "N", "Ga", "N", "Al", "N", "Ga", "N", "Al", "N", "Al", "N", "Al", "N", "Al", "N", "Al", "N", "Ga", "N", "Al", "N", "Al", "N", "Ga", "N", "Al", "N", "Al", "N", "Al", "N", "Al", "N", "Ga", "N", "Al", "N", "Al", "N", "Al", "N", "Al", "N", "In", "N", "Al", "N", "Al", "N", "Al", "N", "Al", "N", "Al", "N", "Al", "N", "Al", "N", "In", "N", "Al", "N", "Al", "N", "Al", "N", "Al", "N", "In", "N", "Al", "N", "Al", "N", "In", "N", "Al", "N", "Al", "N", "Al", "N", "In", "N", "Al", "N", "Al", "N", "In", "N"], "positions_A": [[0.001, 1.839, 1.231], [0.003, 1.797, 3.124], [1.591, 0.916, 3.706], [1.594, 0.921, 0.696], [0.0, 1.833, 6.184], [-0.001, 1.875, 8.082], [1.593, 0.921, 8.687], [1.591, 0.914, 5.62], [-1.593, 4.59, 1.22], [-1.627, 4.614, 3.115], [-0.002, 3.675, 3.7], [-0.003, 3.672, 0.652], [-1.596, 4.593, 6.197], [-1.594, 4.553, 8.104], [-0.006, 3.672, 8.695], [-0.035, 3.657, 5.651], [3.18, 1.842, 1.242], [3.179, 1.838, 3.145], [4.773, 0.919, 3.694], [4.77, 0.923, 0.706], [3.183, 1.839, 6.17], [3.182, 1.88, 8.071], [4.77, 0.928, 8.699], [4.774, 0.955, 5.598], [1.593, 4.588, 1.216], [1.626, 4.609, 3.118], [3.184, 3.674, 3.698], [3.185, 3.668, 0.65], [1.598, 4.593, 6.197], [1.593, 4.555, 8.16], [3.187, 3.671, 8.699], [3.219, 3.657, 5.595], [0.001, 1.839, 11.186], [0.003, 1.797, 13.079], [1.591, 0.916, 13.661], [1.594, 0.921, 10.651], [-1.593, 4.59, 11.175], [-1.627, 4.614, 13.07], [-0.002, 3.675, 13.655], [-0.003, 3.672, 10.607], [3.18, 1.842, 11.197], [3.179, 1.838, 13.1], [4.773, 0.919, 13.649], [4.77, 0.923, 10.661], [1.593, 4.588, 11.17], [1.626, 4.609, 13.072], [3.184, 3.674, 13.653], [3.185, 3.668, 10.605], [-0.0, 1.834, 16.238], [-0.0, 1.836, 18.393], [1.603, 0.891, 18.869], [1.574, 0.777, 15.398], [0.0, 1.843, 21.321], [-0.0, 1.852, 23.237], [1.583, 0.904, 23.808], [1.594, 0.895, 20.779], [-1.572, 4.61, 16.13], [-1.461, 4.681, 18.063], [-0.0, 3.717, 18.798], [0.0, 3.8, 15.49], [-1.576, 4.587, 21.39], [-1.58, 4.581, 23.264], [0.0, 3.685, 23.854], [0.0, 3.694, 20.723], [3.182, 1.816, 16.183], [3.182, 1.692, 18.315], [4.761, 0.891, 18.869], [4.79, 0.777, 15.398], [3.182, 1.82, 21.384], [3.182, 1.837, 23.286], [4.781, 0.904, 23.808], [4.77, 0.895, 20.779], [1.572, 4.61, 16.13], [1.461, 4.681, 18.063], [3.182, 3.719, 18.809], [3.182, 3.816, 15.521], [1.576, 4.587, 21.39], [1.58, 4.581, 23.264], [3.182, 3.694, 23.847], [3.182, 3.674, 20.936], [-0.0, 1.834, 26.499], [-0.0, 1.836, 28.654], [1.603, 0.891, 29.13], [1.574, 0.777, 25.659], [-1.572, 4.61, 26.391], [-1.461, 4.681, 28.324], [-0.0, 3.717, 29.059], [0.0, 3.8, 25.75], [3.182, 1.816, 26.444], [3.182, 1.692, 28.576], [4.761, 0.891, 29.13], [4.79, 0.777, 25.659], [1.572, 4.61, 26.391], [1.461, 4.681, 28.324], [3.182, 3.719, 29.07], [3.182, 3.816, 25.782]]}, "superlattice_after_relaxing": {"cell_A": [[6.364, 0.0, 0.0], [-3.182, 5.511, 0.0], [0.0, 0.0, 30.323]], "symbols": ["Al", "N", "Al", "N", "Al", "N", "Ga", "N", "Al", "N", "Ga", "N", "Al", "N", "Al", "N", "Al", "N", "Al", "N", "Al", "N", "Ga", "N", "Al", "N", "Al", "N", "Ga", "N", "Al", "N", "Al", "N", "Al", "N", "Al", "N", "Ga", "N", "Al", "N", "Al", "N", "Al", "N", "Al", "N", "In", "N", "Al", "N", "Al", "N", "Al", "N", "Al", "N", "Al", "N", "Al", "N", "Al", "N", "In", "N", "Al", "N", "Al", "N", "Al", "N", "Al", "N", "In", "N", "Al", "N", "Al", "N", "In", "N", "Al", "N", "Al", "N", "Al", "N", "In", "N", "Al", "N", "Al", "N", "In", "N"], "positions_A": [[0.001, 1.827, 1.191], [0.003, 1.791, 3.097], [1.589, 0.915, 3.719], [1.595, 0.89, 0.656], [0.002, 1.829, 6.196], [0.0, 1.872, 8.079], [1.596, 0.92, 8.684], [1.587, 0.915, 5.618], [-1.578, 4.592, 1.274], [-1.612, 4.614, 3.147], [-0.002, 3.659, 3.723], [0.0, 3.69, 0.631], [-1.598, 4.591, 6.189], [-1.595, 4.555, 8.087], [-0.007, 3.672, 8.676], [-0.033, 3.649, 5.659], [3.181, 1.804, 1.256], [3.18, 1.815, 3.151], [4.776, 0.918, 3.711], [4.769, 0.89, 0.66], [3.183, 1.838, 6.167], [3.181, 1.877, 8.057], [4.768, 0.927, 8.693], [4.779, 0.957, 5.601], [1.579, 4.591, 1.278], [1.613, 4.611, 3.154], [3.186, 3.664, 3.687], [3.182, 3.668, 0.838], [1.603, 4.59, 6.193], [1.594, 4.555, 8.145], [3.188, 3.669, 8.678], [3.22, 3.651, 5.583], [0.0, 1.849, 11.164], [0.001, 1.814, 13.05], [1.587, 0.902, 13.588], [1.596, 0.923, 10.641], [-1.595, 4.582, 11.142], [-1.629, 4.597, 13.021], [0.0, 3.693, 13.638], [-0.004, 3.673, 10.573], [3.181, 1.855, 11.185], [3.181, 1.858, 13.085], [4.777, 0.901, 13.585], [4.768, 0.926, 10.647], [1.595, 4.581, 11.135], [1.628, 4.596, 13.017], [3.181, 3.701, 13.653], [3.185, 3.668, 10.567], [-0.001, 1.823, 16.266], [-0.0, 1.839, 18.426], [1.601, 0.898, 18.897], [1.58, 0.77, 15.44], [-0.0, 1.849, 21.331], [-0.0, 1.858, 23.242], [1.582, 0.908, 23.799], [1.593, 0.901, 20.802], [-1.577, 4.615, 16.186], [-1.463, 4.688, 18.109], [-0.0, 3.721, 18.824], [-0.0, 3.806, 15.591], [-1.577, 4.591, 21.398], [-1.58, 4.586, 23.267], [-0.0, 3.691, 23.845], [-0.0, 3.699, 20.744], [3.183, 1.814, 16.218], [3.182, 1.695, 18.35], [4.762, 0.898, 18.897], [4.784, 0.77, 15.437], [3.182, 1.825, 21.394], [3.182, 1.842, 23.292], [4.781, 0.908, 23.799], [4.77, 0.901, 20.802], [1.576, 4.615, 16.186], [1.462, 4.689, 18.109], [3.182, 3.721, 18.833], [3.182, 3.82, 15.581], [1.576, 4.591, 21.398], [1.579, 4.586, 23.267], [3.182, 3.7, 23.837], [3.182, 3.679, 20.957], [-0.001, 1.841, 26.471], [-0.0, 1.837, 28.625], [1.603, 0.891, 29.082], [1.572, 0.78, 25.648], [-1.573, 4.613, 26.367], [-1.46, 4.678, 28.297], [-0.0, 3.716, 29.028], [-0.0, 3.806, 25.736], [3.182, 1.822, 26.41], [3.182, 1.693, 28.541], [4.76, 0.89, 29.084], [4.791, 0.779, 25.647], [1.572, 4.613, 26.367], [1.46, 4.678, 28.297], [3.182, 3.718, 29.031], [3.182, 3.823, 25.768]]}, "run_times": ["r²SCAN+rVV10 relaxation of the 32-atom cell in our DFT code (32 atoms): 11 s on 16 vCPUs (AMD EPYC).", "HSE06 levels of the 32-atom cell in our DFT code (32 atoms): 21 s on 16 vCPUs (AMD EPYC).", "r²SCAN+rVV10 relaxation of a random cell of 256 atoms in our DFT code, 12 runs (256 atoms): 112 to 418 s each on 32 vCPUs (AMD EPYC, Intel Xeon).", "HSE06 levels of a random cell of 256 atoms in our DFT code, 12 runs (256 atoms): 11 to 21 s each on one H200."]}